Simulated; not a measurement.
{"series": "Scattering at the faces of CuAl2 (θ phase), with a thin quenched layer of Al2O3", "what_changes": "the face", "about": "These values are gathered from the members' own records, and the series may have further members that aren't given here. A pair of members is compared in the methods that have both. The methods disagree on it if two put it in opposite orders, each by more than any stated margin, and it's otherwise too close to tell if one is within that margin. Signs are counted likewise. A percentage is null where the mean size is within the margin. Agreement between methods doesn't show that they're right.", "quantities": [{"quantity": "drift_lost", "methods_and_checks": ["Plane-wave PAW DFT in the DFT code gave the probabilities with which the face reflects each Bloch state at the Fermi level of a half-infinite crystal into each other one. Boltzmann's equation then gave what that costs a current along the face, with the crystal's own band velocities and one mean free path for all states. Nothing is fitted. Structures were relaxed in r²SCAN (with rVV10 under a sheet), in cells about 1 nm wide, but for steps and ordered layers. A learned potential first relaxed any defects and roughness, and annealed or melted any cover that was laid at random, which may have ordered. All methods share those structures. Faces and their endings were chosen by their geometry, and not by their energies. drift_lost is 0 for a face that keeps every electron's velocity along it, and 1 for a diffuse one, and it passes 1 where electrons are turned back. One minus it is the specularity that gives a thick film the same resistivity under Fuchs' boundary condition on this crystal's own Fermi surface. That isn't the one that the free-electron formula would fit, nor the share that keeps its wavevector. The added resistivity times the thickness is for one such face on a film that is much thicker than the mean free path, and doesn't depend on that path. Both are means over the current's directions in the face, unless one is named. A point defect's cross-section is the rise in drift_lost over the flat bare face's, times the area for each defect. The atoms are frozen. Left out are roughness on scales beyond the cell, any conduction by surface states or by a covering layer itself, collisions while an electron lingers at the face, and a thin film's own quantised bands. This method missed its lab check. The main method differed from 14 measured rises in resistivity of thin single-crystal films, of 6 elemental metals, by a factor of 1.8 on average (all too low), with a guessed roughness or cover and the other face diffuse. In the one magnet it was over fourfold too low. It differed from 12 measured effects of covering or roughening a face by a factor of 2.0 on average, and on differences between one metal's covers did hardly better than predicting none. Nearly all of those measurements are from one laboratory. No compound has a firm check. Earlier calculations of scattering at faces missed too. For adsorbates in eight small cells, a cutoff of 570 eV, a thicker slab and a denser self-consistent mesh each moved drift_lost by at most 1.5%, four times the summed k-points by at most 3% (but one bare face's by 7%), and a deeper and finer relaxation by at most 6%. Cells 1.5 times as wide moved it by at most 3% for four rough faces and by +13% for an oxidised one, and raised four lone adsorbates' cross-sections by 0 to 23%. A smearing of 0.2 eV can itself change a face's reflections. Quantum wave packets, in tight-binding models fitted to DFT, were run on wide unrelaxed films 4 to 10 nm thick, with a lifetime of 15 fs. Their rise over the bulk's resistivity was the following multiple of this model's for the same finite film: 1.07 to 1.4 for rough Cu(111) and Cu(100), 1.4 to 1.6 for rough Rh(111), 1.6 to 2.4 for rough Mo(100), 0.8 to 0.9 for flat Cu(111), 1.2 to 1.3 for flat Rh(111), and 1.6 to 1.9 for flat Mo(100). On flat Cu(100) they gave a rise of 2 to 4%, where this model gives under 0.5%."], "members": [{"member": "CuAl2(110), ending in Al that lies 1.35 Å above the next layer, of Al (cut 1)", "note": "Its two samples' drift_lost differs by 0.08.", "r²SCAN": 0.777, "PBEsol": 0.767, "LAK": 0.772}, {"member": "CuAl2(100), ending in Al that lies 1.09 Å above the next layer, of Al", "note": "In this cell the flat bare face is reconstructed, with its outermost atoms 0.49 Å rms off the crystal's period. It may differ in another cell or when warm.", "r²SCAN": 0.724, "PBEsol": 0.73, "LAK": 0.727}, {"member": "CuAl2(001), ending in Al", "note": "Its two samples' drift_lost differs by 0.06.", "r²SCAN": 0.736, "PBEsol": 0.728, "LAK": 0.732}], "agreement": {"margin": 0.02, "all methods": {"on_each_member's_sign": {"agree": 3, "disagree": 0}, "on_each_pair's_order": {"agree": 2, "disagree": 0, "too_close_to_tell": 1}}, "PBEsol against r²SCAN": {"on_each_member's_sign": {"agree": 3, "disagree": 0}, "on_each_pair's_order": {"agree": 2, "disagree": 0, "too_close_to_tell": 1}, "mean_difference": -0.004, "mean_absolute_difference_as_percent_of_the_mean_size": 1.1, "mean_absolute_difference_in_changes_between_members_as_percent_of_their_mean_size": 30.2}, "LAK against r²SCAN": {"on_each_member's_sign": {"agree": 3, "disagree": 0}, "on_each_pair's_order": {"agree": 2, "disagree": 0, "too_close_to_tell": 1}, "mean_difference": -0.002, "mean_absolute_difference_as_percent_of_the_mean_size": 0.5, "mean_absolute_difference_in_changes_between_members_as_percent_of_their_mean_size": 15.1}}}, {"quantity": "one face's added resistivity times the film's thickness, in µΩ cm nm", "methods_and_checks": ["Plane-wave PAW DFT in the DFT code gave the probabilities with which the face reflects each Bloch state at the Fermi level of a half-infinite crystal into each other one. Boltzmann's equation then gave what that costs a current along the face, with the crystal's own band velocities and one mean free path for all states. Nothing is fitted. Structures were relaxed in r²SCAN (with rVV10 under a sheet), in cells about 1 nm wide, but for steps and ordered layers. A learned potential first relaxed any defects and roughness, and annealed or melted any cover that was laid at random, which may have ordered. All methods share those structures. Faces and their endings were chosen by their geometry, and not by their energies. drift_lost is 0 for a face that keeps every electron's velocity along it, and 1 for a diffuse one, and it passes 1 where electrons are turned back. One minus it is the specularity that gives a thick film the same resistivity under Fuchs' boundary condition on this crystal's own Fermi surface. That isn't the one that the free-electron formula would fit, nor the share that keeps its wavevector. The added resistivity times the thickness is for one such face on a film that is much thicker than the mean free path, and doesn't depend on that path. Both are means over the current's directions in the face, unless one is named. A point defect's cross-section is the rise in drift_lost over the flat bare face's, times the area for each defect. The atoms are frozen. Left out are roughness on scales beyond the cell, any conduction by surface states or by a covering layer itself, collisions while an electron lingers at the face, and a thin film's own quantised bands. This method missed its lab check. The main method differed from 14 measured rises in resistivity of thin single-crystal films, of 6 elemental metals, by a factor of 1.8 on average (all too low), with a guessed roughness or cover and the other face diffuse. In the one magnet it was over fourfold too low. It differed from 12 measured effects of covering or roughening a face by a factor of 2.0 on average, and on differences between one metal's covers did hardly better than predicting none. Nearly all of those measurements are from one laboratory. No compound has a firm check. Earlier calculations of scattering at faces missed too. For adsorbates in eight small cells, a cutoff of 570 eV, a thicker slab and a denser self-consistent mesh each moved drift_lost by at most 1.5%, four times the summed k-points by at most 3% (but one bare face's by 7%), and a deeper and finer relaxation by at most 6%. Cells 1.5 times as wide moved it by at most 3% for four rough faces and by +13% for an oxidised one, and raised four lone adsorbates' cross-sections by 0 to 23%. A smearing of 0.2 eV can itself change a face's reflections. Quantum wave packets, in tight-binding models fitted to DFT, were run on wide unrelaxed films 4 to 10 nm thick, with a lifetime of 15 fs. Their rise over the bulk's resistivity was the following multiple of this model's for the same finite film: 1.07 to 1.4 for rough Cu(111) and Cu(100), 1.4 to 1.6 for rough Rh(111), 1.6 to 2.4 for rough Mo(100), 0.8 to 0.9 for flat Cu(111), 1.2 to 1.3 for flat Rh(111), and 1.6 to 1.9 for flat Mo(100). On flat Cu(100) they gave a rise of 2 to 4%, where this model gives under 0.5%."], "members": [{"member": "CuAl2(110), ending in Al that lies 1.35 Å above the next layer, of Al (cut 1)", "note": "Its two samples' drift_lost differs by 0.08.", "r²SCAN": 10.17, "PBEsol": 9.57, "LAK": 10.38}, {"member": "CuAl2(100), ending in Al that lies 1.09 Å above the next layer, of Al", "note": "In this cell the flat bare face is reconstructed, with its outermost atoms 0.49 Å rms off the crystal's period. It may differ in another cell or when warm.", "r²SCAN": 10.56, "PBEsol": 10.32, "LAK": 10.81}, {"member": "CuAl2(001), ending in Al", "note": "Its two samples' drift_lost differs by 0.06.", "r²SCAN": 14.64, "PBEsol": 13.83, "LAK": 14.81}], "agreement": {"margin": 0.3, "all methods": {"on_each_member's_sign": {"agree": 3, "disagree": 0}, "on_each_pair's_order": {"agree": 3, "disagree": 0}}, "PBEsol against r²SCAN": {"on_each_member's_sign": {"agree": 3, "disagree": 0}, "on_each_pair's_order": {"agree": 3, "disagree": 0}, "mean_difference": -0.55, "mean_absolute_difference_as_percent_of_the_mean_size": 4.7, "mean_absolute_difference_in_changes_between_members_as_percent_of_their_mean_size": 12.8}, "LAK against r²SCAN": {"on_each_member's_sign": {"agree": 3, "disagree": 0}, "on_each_pair's_order": {"agree": 3, "disagree": 0}, "mean_difference": 0.21, "mean_absolute_difference_as_percent_of_the_mean_size": 1.8, "mean_absolute_difference_in_changes_between_members_as_percent_of_their_mean_size": 1.8}}}]}